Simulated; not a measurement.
{"formula": "Sr2CuZn7", "space_group": "P-4m2", "property": "relaxed structure and formation energy", "method": {"name": "r²SCAN", "program": "dft", "known_error": "On alloys and other crystals with few anions or none in our tests, it missed measured formation enthalpies by 0.05 eV per atom and volumes by 1.5% on average. Its competing phases and elements may have used any of our builds. Put on one zero, their energies agreed within 0.13 meV per atom in nine of ten, but about one magnetic run in fifty ended in another state."}, "notes": ["The hull is built from a list of measured and predicted phases of these elements, in the same method. Most of those were relaxed by a learned potential and then loosely by DFT, which in a few left the potential's cell as it was.", "In our tests the cohesive energies of 22 transition metals missed by 0.4 eV per atom on average, and a compound carries its elements' errors in proportion.", "The states at the Fermi level are averaged over about 0.1 eV.", "A label such as Zn1 counts that element's sites, in the structure's order.", "The formation energy is relative to fcc Sr (ferromagnetic in r²SCAN, unlike the real metal; the moments lower that metal by about 8 meV per Sr atom), fcc Cu and hcp Zn.", "Our list of phases has no other structure of this formula, so none was compared."], "structure": {"cell": {"a": 4.378, "c": 10.299}, "sites": [["Sr", "2g", 0, 0.5, 0.2456], ["Cu", "1a", 0, 0, 0], ["Zn", "1b", 0.5, 0.5, 0], ["Zn", "1c", 0.5, 0.5, 0.5], ["Zn", "1d", 0, 0, 0.5], ["Zn", "2g", 0, 0.5, 0.6299], ["Zn", "2g", 0, 0.5, 0.8826]], "relaxed_in": "r²SCAN", "before_relaxation": {"source": "a calculated one from the Alexandria database", "space_group": "P-4m2", "cell": {"a": 4.237, "c": 11.389}, "sites": [["Sr", "2g", 0, 0.5, 0.2456], ["Cu", "1a", 0, 0, 0], ["Zn", "1b", 0.5, 0.5, 0], ["Zn", "1c", 0.5, 0.5, 0.5], ["Zn", "1d", 0, 0, 0.5], ["Zn", "2g", 0, 0.5, 0.6399], ["Zn", "2g", 0, 0.5, 0.8715]]}}, "values": {"formation_energy_eV_per_atom": -0.204, "energy_above_hull_meV_per_atom": 37, "cohesive_energy_eV_per_atom": 1.98, "band_gap_eV": 0.0, "states_at_fermi_level_per_eV_per_atom": 0.48, "unenhanced_sommerfeld_coefficient_mJ_per_K2_per_mol_of_atoms": 1.13, "density_g_per_cm3": 5.86, "volume_Å3_per_atom": 19.74, "magnetic_order": "none", "dimensions_of_bonding": 3, "is_polar": false, "nearest_neighbours_Å": {"Cu–Zn": 2.5, "Zn–Zn": 2.5, "Sr–Cu": 3.35}, "neighbours": {"Sr": "2 Cu at 3.35 Å and 14 Zn (6 at 3.35, 4 at 3.37 and 4 at 3.41 Å)", "Cu": "4 Zn at 2.50 Å and 4 Sr at 3.35 Å [4 more Zn at 3.10 Å]", "Zn1": "4 Zn at 2.50 Å, 4 Cu at 3.10 Å and 4 Sr at 3.35 Å", "Zn2 and Zn3": "8 Zn (4 at 2.57 and 4 at 3.10 Å) and 4 Sr at 3.41 Å [distorted cuboctahedron]", "Zn4": "5 Zn (4 at 2.57 and 1 at 2.60 Å) and 4 Sr at 3.35 Å", "Zn5": "2 Cu at 2.50 Å, 3 Zn (2 at 2.50 and 1 at 2.60 Å) and 4 Sr at 3.37 Å"}, "lowest_mixture_of_other_formulas": [{"formula": "SrZn5", "space_group": "Pnma", "share_of_atoms": 0.5, "formation_energy_eV_per_atom": -0.26, "structure_is_from": "the Materials Project"}, {"formula": "SrCu2Zn3", "space_group": "Cmcm", "share_of_atoms": 0.3, "formation_energy_eV_per_atom": -0.209, "structure_is_from": "Alexandria"}, {"formula": "SrZn2", "space_group": "Imma", "share_of_atoms": 0.2, "formation_energy_eV_per_atom": -0.246, "structure_is_from": "the Materials Project"}], "energy_above_that_mixture_meV_per_atom": 37}, "notes_on_the_results": {"notes": ["DFT reaches this structure both by itself and after a learned potential has taken the relaxation's first steps. No distortion of lower symmetry was looked for, except any that an order of spins or orbitals brings, so the crystal may be unstable against one.", "The relaxed crystal is itself among the listed phases, one from Alexandria.", "No lower state came from starting with parallel spins."]}, "run_times": {"relaxation_and_ground_state": ["The learned potential PET-MAD, first guess at the structure, which DFT may not use (10 atoms): 51 s on 4 vCPUs (AMD EPYC).", "r²SCAN single point, 6 runs (10 atoms): from 14 s (192 k-points, light settings) to 31 s (50 k-points, spin-polarised) on 4 vCPUs (AMD EPYC), summing to 2.6 min.", "r²SCAN relaxation, 3 runs (10 atoms): from 15 s (72 k-points, 3 steps) to 26 s (100 k-points, 7 steps) on 4 vCPUs (AMD EPYC), summing to 66 s.", "r²SCAN relaxation (10 atoms, 432 k-points, 6 steps): 19 s on 16 vCPUs (AMD EPYC).", "r²SCAN single point with band energies (10 atoms, 256 k-points, bands at 115 k-points): 14 s on 16 vCPUs (AMD EPYC).", "Together these used 27 vCPU-minutes."]}}